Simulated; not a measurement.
{"formula": "Sr2LaInSe4", "space_group": "P2/m", "property": "relaxed structure and formation energy", "method": {"name": "r²SCAN+rVV10", "program": "dft"}, "notes": ["A learned potential took the relaxation's first steps, and DFT finished it. No distortion of lower symmetry was looked for, except any that an order of spins or orbitals brings, so the crystal may be unstable against one.", "The hull is built from a list of measured and predicted phases of these elements, in the same method. Most of those were relaxed by a learned potential and then loosely by DFT, which in a few left the potential's cell as it was.", "A label such as Sr1 counts that element's sites, in the structure's order.", "The formation energy is relative to fcc Sr (ferromagnetic in r²SCAN+rVV10, unlike the real metal; the moments lower that metal by about 8 meV per Sr atom), double hcp La, fcc In and trigonal Se.", "Our list of phases has no other structure of this formula, so none was compared."], "caution": "Some of these results are doubtful; see the notes after them.", "values": {"formation_energy_eV_per_atom": -1.91, "energy_above_hull_meV_per_atom": 109, "cohesive_energy_eV_per_atom": 4.61, "band_gap_eV": 0.17, "gap_is_direct": false, "least_direct_gap_eV": 0.81, "density_g_per_cm3": 5.08, "volume_Å3_per_atom": 30.45, "magnetic_order": "none", "dimensions_of_bonding": 3, "is_polar": false, "nearest_neighbours_Å": {"La–Se": 3.0, "Sr–Se": 3.07, "In–Se": 3.15}, "neighbours": {"Sr1": "6 Se at 3.07 Å [SrSe₆ octahedron]", "Sr2": "6 Se (4 at 3.19 and 2 at 3.22 Å) [SrSe₆ octahedron, angles 86 to 94°]", "La": "6 Se (2 at 3.00 and 4 at 3.08 Å) [LaSe₆ octahedron]", "In": "6 Se (2 at 3.15 and 4 at 3.20 Å) [InSe₆ octahedron, angles 85 to 95°]", "Se1": "3 Sr (1 at 3.07 and 2 at 3.19 Å), 2 La at 3.08 Å and 1 In at 3.15 Å", "Se2": "1 La at 3.00 Å, 3 Sr (2 at 3.07 and 1 at 3.22 Å) and 2 In at 3.20 Å"}, "lowest_mixture_of_other_formulas": [{"formula": "SrLa2Se4", "space_group": "I-42d", "share_of_atoms": 0.438, "formation_energy_eV_per_atom": -2.382, "structure_is_from": "the Materials Project"}, {"formula": "SrSe", "space_group": "Fm-3m", "share_of_atoms": 0.375, "formation_energy_eV_per_atom": -2.388, "structure_is_from": "the Materials Project"}, {"formula": "InSe", "space_group": "R3m", "share_of_atoms": 0.125, "formation_energy_eV_per_atom": -0.654, "structure_is_from": "the Materials Project"}, {"formula": "In", "share_of_atoms": 0.062}], "energy_above_that_mixture_meV_per_atom": 109}, "structure": {"cell": {"a": 7.468, "b": 4.416, "c": 7.806, "beta": 108.85}, "sites": [["Sr", "1a", 0, 0, 0], ["Sr", "1f", 0, 0.5, 0.5], ["La", "1e", 0.5, 0.5, 0], ["In", "1g", 0.5, 0, 0.5], ["Se", "2m", 0.2561, 0, 0.7621], ["Se", "2n", 0.2491, 0.5, 0.232]], "relaxed_in": "r²SCAN+rVV10", "before_relaxation": {"source": "a calculated one from the Alexandria database", "space_group": "P2/m", "cell": {"a": 7.536, "b": 4.457, "c": 7.865, "beta": 108.82}, "sites": [["Sr", "1a", 0, 0, 0], ["Sr", "1f", 0, 0.5, 0.5], ["La", "1e", 0.5, 0.5, 0], ["In", "1g", 0.5, 0, 0.5], ["Se", "2m", 0.2571, 0, 0.7635], ["Se", "2n", 0.2496, 0.5, 0.2305]]}}, "notes_on_the_results": {"notes": ["With a gap as narrow as this crystal's, r²SCAN+rVV10 can put the wrong valley lowest, as it does in Ge.", "Through its 6 Se, Sr1 shares edges with 6 Sr, 4 La and 2 In, and corners with 6 In. Through its 6 Se, Sr2 shares edges with 6 Sr, 2 La and 4 In, and corners with 6 La. Through its 6 Se, La shares edges with 6 Sr, 2 La and 4 In, and corners with 6 Sr. Through its 6 Se, In shares edges with 6 Sr, 4 La and 2 In, and corners with 6 Sr.", "No moments survive from a start with parallel spins.", "The band gap is indirect, from the zone-boundary point k = (0, 0, 0.5) to Γ. The least direct gap lies at a point near k = (0.2, 0, −0.45). Here k is in the reciprocal axes of the conventional cell.", "In r²SCAN+rVV10, a gap as narrow as this crystal's is often half the real one, or less."], "on_the_method": {"known_error": "On compounds with a large volume per atom in our tests, it missed measured formation enthalpies by 0.06 eV per atom and volumes by 1.7% on average. Its competing phases and elements may have used any of our builds. Put on one zero, their energies agreed within 0.13 meV per atom in nine of ten, but about one magnetic run in fifty ended in another state."}}, "run_times": {"relaxation_and_ground_state": ["The learned potential PET-MAD, first guess at the structure, which DFT may not use (8 atoms): 13 s on 4 vCPUs (AMD EPYC).", "r²SCAN+rVV10 single point, 4 runs (8 atoms): from 11 s (54 k-points, light settings) to 17 s (192 k-points) on 4 vCPUs (AMD EPYC), summing to 56 s.", "r²SCAN+rVV10 relaxation, 2 runs (8 atoms): 8 s (168 k-points, 2 steps) and 14 s (80 k-points, 6 steps) on 16 vCPUs (AMD EPYC).", "r²SCAN+rVV10 single point with band energies (8 atoms, 96 k-points, bands at 135 k-points): 11 s on 16 vCPUs (AMD EPYC).", "r²SCAN+rVV10 single point with band energies, 2 runs (8 atoms, 96 k-points): 16 s (bands at 11 k-points) and 18 s (bands at 21 k-points) on 4 vCPUs (AMD EPYC).", "Together these used 16 vCPU-minutes."]}}